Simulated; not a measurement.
{"formula": "Pt2P", "space_group": "Cmc2_1", "property": "optical response and colour of a metal", "method": {"name": "r²SCAN", "program": "dft", "known_error": "In our tests on 21 metals, its reflectance near 633 nm missed the measured one by 4 percentage points in the median, but by 19 to 28 in copper, TiN and AuAl₂, and in an earlier test by 38 in VN."}, "notes": ["The spectrum is that of independent particles, without local fields or spin–orbit coupling. The free electrons' damping isn't calculated, but taken as 0.1 eV. The transitions between bands are smeared by 0.1 eV, and their lifetimes, which would smooth peaks and dips, are left out.", "A reflectance is a flat surface's at normal incidence, and the colour is that of its mirror reflection in daylight. They and ε are means over polarisations. The film is free-standing and has that mean ε, and the sunlight is AM1.5G. The sphere is far smaller than the wavelength, and a value for a range is a mean over photon energy.", "The lowest plasmon is taken as the first energy at which ε₁ rises through zero with an ε₂ under 2, or under 5 if that zero is sharp. The strongest peak of energy loss can lie far higher. Over 8 eV ε₁ often grazes zero, so the plasmon can be many eV wide, and another zero could have counted. Its energy hasn't been tested against measurement."], "caution": "The crystal's structure or ground state is in some doubt; see the notes after the results.", "structure": {"cell": {"a": 3.523, "b": 17.95, "c": 5.838}, "sites": [["Pt", "4a", 0, 0.0382, 0], ["Pt", "4a", 0, 0.1889, 0.4973], ["Pt", "4a", 0, 0.3392, 0.5772], ["Pt", "4a", 0, 0.4172, 0.1413], ["P", "4a", 0, 0.228, 0.8734], ["P", "4a", 0, 0.455, 0.7721]], "relaxed_in": "r²SCAN", "starting_structure": "a guess, made by putting other elements into a known structure and scaling its cell"}, "values": {"unscreened_plasma_energy_of_free_electrons_eV": 3.01, "least_unscreened_plasma_energy_over_polarisations_eV": 2.35, "polarisation_of_plasmon_and_onset": "along c", "lowest_plasmon_eV": 20.23, "interband_onset_eV": null, "reflectance_percent": {"450 nm": 48, "550 nm": 53, "633 nm": 55, "650 nm": 56}, "permittivity_at_633_nm": {"ε1": 2.5, "ε2": 25}, "interband_ε2": {"0.5 eV": 32, "0.75 eV": 32, "1 eV": 35, "1.25 eV": 35, "1.5 eV": 33, "2 eV": 24, "3 eV": 16, "5 eV": 11}, "colour_CIELAB": {"L*": 78, "a*": 0, "b*": 5, "C*": 5}, "sunlight_absorbed_by_an_opaque_piece_percent": 45, "daylight_through_a_10_nm_film_percent": 21, "width_of_hyperbolic_range_eV": 0.0, "absorption_of_a_small_sphere_in_water_um2_per_um3": {"400 to 700 nm": 13, "700 to 1350 nm": 3.7}, "mean_interband_ε2_from_800_to_2500_nm": 34}, "ground_state": {"method": "r²SCAN", "program": "dft", "energy_above_hull_meV_per_atom": 131, "magnetic_order": "none"}, "notes_on_the_results": {"notes": ["The free electrons' plasma energy is 3.01 eV (2.8 along a, 2.3 along b and 3.7 along c). The plasmon is given for light polarised along c, where the crystal conducts best. That polarisation's ε₁ first rises through zero at 0.55 eV, but with an ε₂ of 41 that is too damped to count as a plasmon. The lowest zero that is sharp, or has little loss, is the plasmon at 20.23 eV.", "Up to 8 eV, the mean ε₂ of the transitions between bands has a local peak of 35 at 1.0 eV. For light polarised along c, the ε₂ of the transitions between bands is already over 1 at 0.3 eV, the lowest energy that is looked at, so no onset is given. A clear window, in which it stays under 1 just above the plasmon, is looked for only where the plasmon lies under 5 eV.", "At 633 nm, by axis, ε is 6.4 + 22i along a, −0.73 + 27i along b and 1.9 + 24i along c. Depending on the polarisation, it reflects 52% along a, 59% along b and 56% along c, a contrast of 7 points.", "The absorption of a small sphere of it in water has no strong, clear peak between 0.5 and 5 eV, but rises to 46 μm² per μm³ by 5 eV. The sphere's plasmon needs ε₁ near −3.5 and a small ε₂.", "From 4.71 eV to 5.54 eV, ε₁ is negative for one polarisation and positive for another, and that is the widest of several such stretches. But to count as hyperbolic it has to be larger in size than ε₂ in both, and no such range is 0.05 eV wide. Within that stretch it comes nearest at 5.04 eV, where ε is −1.2 + 11i along a, −1.1 + 10i along b and 1.1 + 10i along c.", "The remaining notes are on the crystal's structure and ground state.", "The crystal's relaxation moved far from the starting structure.", "Started from a learned potential's guess instead, DFT relaxes the crystal into another form, with space group Cmc2_1 and 16.18 Å³ per atom, which is 71 meV per atom lower, and which the energy above the hull doesn't count."]}, "run_times": {"this_property": ["r²SCAN single point with independent-particle optics (12 atoms, 320 k-points, 160-point k-mesh for the optics, 180 bands, k·p interpolation between the k-points): 2.4 min on 4 vCPUs (AMD EPYC)."]}}